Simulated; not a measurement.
{"defect": "N in place of O", "place": "1.9 Å into the amorphous InGaZn₄O₇ from interface 2, amorphous InGaZn₄O₇ over amorphous HfO₂", "stack": "amorphous HfO₂ on amorphous InGaZn₄O₇", "series": ["N on the O site in a stack of amorphous HfO₂ on amorphous InGaZn₄O₇, by its depth at interface 2, amorphous InGaZn₄O₇ over amorphous HfO₂"], "model": "The clean cell has 263 atoms and is 11.0 × 11.0 Å in the plane. It repeats 14 Å of amorphous InGaZn₄O₇ and 12 Å of amorphous HfO₂, with no vacuum. The periodic stack has 14 Å of amorphous InGaZn₄O₇ and 12 Å of amorphous HfO₂, with two abrupt interfaces and no hydrogen. Both glasses were melted and quenched together, with walls to keep their cations from mixing, on the learned potential NEP89, and then annealed on the learned potential PET-MAD, while a restraint kept the layers from polarising along the normal. This one was chosen from 10 that r²SCAN relaxed, by their energies, gaps, built-in fields and odd coordinations. r²SCAN aged it by keeping whichever of 560 local disturbances lowered it, and relaxed its atoms and its period at a fixed area. It is one model of many possible local structures.", "method": "Plane-wave PAW DFT in our DFT code, with waves that fade out about a cutoff of 510 eV and end at 561, the one k-point (¼, ¼, ¼) and 0.01 eV of Gaussian smearing. The meta-GGA r²SCAN and the screened hybrid HSE06 each relaxed all the atoms, at a fixed lattice. The learned potential PET-MAD, which knows no charge, relaxed 52 starts near this site and proposed 14 forms. Rough neutral single points, and then the relaxed states' orbitals, suggested which charges could be stable with the Fermi level between about -0.2 and 2.7 eV on HSE06's scale below. No charge past ±4 was tried, nor past ±2 in a cell that differs from the clean one only by an O atom or an added H. This case is an exception, as its search went on to +5. r²SCAN relaxed the likeliest forms, and some that were built by rule, with the charge +5, +4, +3, +2, +1, 0 or −1. In each charge that it held, it also relaxed any new form among the lowest two that another learned potential found from those forms and 32 or more distortions. That search had two rounds, whose starts and forms are counted together, repeats included. The second had more and other distortions, and handed up to twice as many forms to r²SCAN. In the end, in the model of the images, one Gaussian and its dipole were replaced, unless that gave a lower energy, by three Gaussian charges of either sign, at the defect's centre and 4 Å above and below it, which add up to its own and are fitted to the far atoms' potential. The forms were then ranked again. HSE06 relaxed the lowest of them and further starts, with the charge +5, +4, +3, +2, +1, 0 or −1. Each charge's lowest state was then solved again, in every functional, with a free spin and a search for lower electronic states. A charge counts only if it stays at the defect. Its periodic images are removed by this study's own solution of Komsa and Pasquarello's model, with a Gaussian charge and a fitted dipole between layers of calculated permittivity, lined up at the far atoms. As a check, HSE06 relaxed each state again in a cell of twice the area, without that search. A layer's band edges are calculated apart, in the same functional on a k-mesh, and lined up by the potential at its inner atoms. They are the bulk material's, and lack a thin layer's confinement, though a monolayer's are those of the lone sheet. A crystal's have r²SCAN's shift from spin–orbit coupling, which nothing else has, and a glass's lie in the tails of its bands. No energy has vibrations or temperature.", "known_errors": "Against 10 measured levels of dangling bonds at Si and SiC under SiO₂, HSE06 was 0.58 eV off on average (28% of the gap). That failed our check, as it did no better between like cases than predicting no change. On Si its +1/0 levels were on average 0.31 eV too low (28%), and its 0/−1 levels 0.13 eV too high (12%). On SiC those of a C adatom over a second-layer C, which may not be the measured centre, were 2.01 eV too high (62%). Against 46 measured levels of main-group defects in bulk crystals, placed in the middle of such stacks' channels, HSE06 gave a value for 43, and was 0.13 eV off on average (7% of the gap). That missed our marks, but beat predicting no change between like cases. Against 24 measured levels of transition metals placed likewise, HSE06 was 0.18 eV off on average (13% of the gap). That passed our check. Against 9 measured levels in insulators, which are less surely assigned, HSE06 gave a value for 7, and was 0.54 eV off on average (8% of the insulator's calculated gap), mostly too low. That missed our marks, but beat predicting no change between like cases. Against 36 measured valence offsets at insulators, HSE06 was 0.73 eV off on average (36% of their size), mostly too low. That missed our marks, but beat predicting no change between like cases. HSE06's isotropic hyperfine couplings were a median of 22% from 9 measured ones. That missed our marks, but beat predicting no change between like cases. A 4×4 k-mesh moved r²SCAN's formation energies of seven defects by up to 0.03 eV (about 1%) in a stack on Si that is 12 Å wide, and a Si vacancy's by 0.18 eV (about 5%) in one of 11 Å. The search for forms had one round unless the method says two, and it can miss a lower one, above all in a glass. After one round, a harder search put some charge over 0.1 eV lower in r²SCAN in 18 of 70 random defects, by 0.55 eV on average (19% of those formation energies) and up to 1.3. After two, a third round did so in 8 of 50 others, by 0.47 eV on average (23% of those formation energies) and up to 1.0. A state with fewer than two unpaired electrons had our DFT code's light search for lower electronic states, and its standard one lowered none of 180 such states. In 139 defects, VASP's r²SCAN levels on the same structures differed by 0.02 eV on average (0.8% of the first layer's HSE06 gap).", "notes": ["In HSE06 these atoms have left their sites in the clean stack, by up to 2.7 Å: in charge +5 and +4, Ga2 and O106; in charge +3, Ga2; in charge +2 and +1, O126; in charge 0 and −1, In17. The energies and levels of such a charge include that rearrangement.", "In HSE06's charge +5, +4, +3, 0 and −1 the stack has rebonded well beyond the defect, and an atom over 5 Å away has moved by over 1 Å. Its energy and levels include that rearrangement.", "In HSE06's charge +5, +4, +3, +2, +1, 0 and −1 the atoms that have moved or rebonded reach nearly or right across the cell, so that form may need its own periodic images. ", "A level within about 1 eV of an edge of amorphous InGaZn₄O₇ may be that of a carrier which the glass traps by itself, beside the defect.", "At a level outside the gap of amorphous InGaZn₄O₇, one of the two charges would in time give its carrier to those bands. It stays at the defect here, since this thin cell's gap is wider or its own atoms hold it."], "conventions": "Edges, levels and orbitals count from each functional's own valence edge of amorphous InGaZn₄O₇, where that layer comes nearest to the defect. A formation energy has the Fermi level there, and exchanges atoms with N₂ molecules and O₂ molecules. Atoms keep their numbers in the clean stack. The near atoms' places count from the defect's centre, with z across the layers. Each is at its periodic image nearest that, so a bond may cross the cell's edge. An IAO charge is an atom's charge in our DFT code's intrinsic atomic orbitals. A distortion includes any shift of whole layers against each other, which so small a cell can exaggerate.", "the_site_in_the_clean_stack_in_HSE06": {"atoms": [{"atom": "O249", "bonds_angstrom": ["Ga 1.897", "Zn 2.055", "Zn 2.064", "In 2.192"], "bond_angles_degrees": [89.4, 90.8, 94.1, 115.2, 129.8, 131.0], "iao_charge": -1.04}]}, "band_edges_eV": {"HSE06": {"amorphous InGaZn₄O₇": {"valence": 0.0, "conduction": 2.47}, "amorphous HfO₂": {"valence": -0.02, "conduction": 5.53}}, "HISS": {"amorphous InGaZn₄O₇": {"valence": 0.0, "conduction": 3.4}, "amorphous HfO₂": {"valence": -0.05, "conduction": 6.3}}, "TASK": {"amorphous InGaZn₄O₇": {"valence": 0.0, "conduction": 2.25}, "amorphous HfO₂": {"valence": -0.2, "conduction": 5.11}}, "r²SCAN": {"amorphous InGaZn₄O₇": {"valence": 0.0, "conduction": 1.32}, "amorphous HfO₂": {"valence": -0.13, "conduction": 4.31}}}, "lowest held charges as the Fermi level rises through the gap of amorphous InGaZn₄O₇": {"HSE06": ["+5", "+4", "−1"], "HISS": ["+5", "+4", "−1"], "TASK": ["+5", "+4", "−1"], "r²SCAN": ["+5", "+4", "−1"]}, "charge_transition_levels": [{"charges": "+5/+4", "eV": {"HSE06": 1.35, "HISS": 1.7, "TASK": 0.56, "r²SCAN": 0.42}, "against amorphous InGaZn₄O₇": {"in the gap": ["HSE06", "HISS", "TASK", "r²SCAN"]}, "in_HSE06": {"both_charges_can_be_the_lowest": true, "from the edges of amorphous InGaZn₄O₇, eV": {"over_valence": 1.35, "under_conduction": 1.13}, "from the edges of amorphous HfO₂, eV": {"over_valence": 1.37, "under_conduction": 4.19}, "at the fixed atoms of charge +5": {"vertical_level_eV": 2.76, "relaxation_energy_eV": 1.42}, "at the fixed atoms of charge +4": {"vertical_level_eV": -0.03, "relaxation_energy_eV": 1.37}}}, {"charges": "+4/+3", "eV": {"HSE06": 2.54, "HISS": 3.27, "TASK": 1.64, "r²SCAN": 1.48}, "against amorphous InGaZn₄O₇": {"over the conduction edge": ["HSE06", "r²SCAN"], "in the gap": ["HISS", "TASK"]}, "in_HSE06": {"both_charges_can_be_the_lowest": false, "note": "The two charges differ in their bonds, so the distortion and any relaxation energy include that rebonding, which may have a barrier.", "from the edges of amorphous InGaZn₄O₇, eV": {"over_valence": 2.54, "under_conduction": -0.07}, "from the edges of amorphous HfO₂, eV": {"over_valence": 2.57, "under_conduction": 2.99}, "at the fixed atoms of charge +3": {"vertical_level_eV": -0.01, "relaxation_energy_eV": 2.55}}}, {"charges": "+4/−1", "eV": {"HSE06": 1.9, "HISS": 2.46, "TASK": 0.78, "r²SCAN": 0.9}, "against amorphous InGaZn₄O₇": {"in the gap": ["HSE06", "HISS", "TASK", "r²SCAN"]}, "in_HSE06": {"both_charges_can_be_the_lowest": true, "note": "The two charges differ in their bonds, so the distortion and any relaxation energy include that rebonding, which may have a barrier.", "from the edges of amorphous InGaZn₄O₇, eV": {"over_valence": 1.9, "under_conduction": 0.58}, "from the edges of amorphous HfO₂, eV": {"over_valence": 1.92, "under_conduction": 3.63}}}, {"charges": "+3/+2", "eV": {"HSE06": 3.11, "HISS": 3.62, "TASK": 1.78, "r²SCAN": 2.02}, "against amorphous InGaZn₄O₇": {"over the conduction edge": ["HSE06", "HISS", "r²SCAN"], "in the gap": ["TASK"]}, "in_HSE06": {"both_charges_can_be_the_lowest": false, "note": "The two charges differ in their bonds, so the distortion and any relaxation energy include that rebonding, which may have a barrier.", "from the edges of amorphous InGaZn₄O₇, eV": {"over_valence": 3.11, "under_conduction": -0.64}, "from the edges of amorphous HfO₂, eV": {"over_valence": 3.14, "under_conduction": 2.42}}}, {"charges": "+2/+1", "eV": {"HSE06": 1.38, "HISS": 1.92, "TASK": 0.54, "r²SCAN": 0.49}, "against amorphous InGaZn₄O₇": {"in the gap": ["HSE06", "HISS", "TASK", "r²SCAN"]}, "in_HSE06": {"both_charges_can_be_the_lowest": false, "mass_weighted_distortion_angstrom_root_u": 9.3, "that without the shift of the whole amorphous InGaZn₄O₇ against the rest": 8.1, "note": "The two charges differ in their bonds, so the distortion and any relaxation energy include that rebonding, which may have a barrier.", "from the edges of amorphous InGaZn₄O₇, eV": {"over_valence": 1.38, "under_conduction": 1.1}, "from the edges of amorphous HfO₂, eV": {"over_valence": 1.4, "under_conduction": 4.15}}}, {"charges": "+1/0", "eV": {"HSE06": 1.01, "HISS": 1.4, "TASK": -0.77, "r²SCAN": -0.13}, "against amorphous InGaZn₄O₇": {"in the gap": ["HSE06", "HISS"], "under the valence edge": ["TASK", "r²SCAN"]}, "in_HSE06": {"both_charges_can_be_the_lowest": false, "note": "The two charges differ in their bonds, so the distortion and any relaxation energy include that rebonding, which may have a barrier.", "from the edges of amorphous InGaZn₄O₇, eV": {"over_valence": 1.01, "under_conduction": 1.46}, "from the edges of amorphous HfO₂, eV": {"over_valence": 1.03, "under_conduction": 4.52}}}, {"charges": "0/−1", "eV": {"HSE06": 1.44, "HISS": 2.08, "TASK": 0.72, "r²SCAN": 0.64}, "against amorphous InGaZn₄O₇": {"in the gap": ["HSE06", "HISS", "TASK", "r²SCAN"]}, "in_HSE06": {"both_charges_can_be_the_lowest": false, "note": "The two charges differ in their bonds, so the distortion and any relaxation energy include that rebonding, which may have a barrier.", "from the edges of amorphous InGaZn₄O₇, eV": {"over_valence": 1.44, "under_conduction": 1.03}, "from the edges of amorphous HfO₂, eV": {"over_valence": 1.46, "under_conduction": 4.09}, "at the fixed atoms of charge 0": {"vertical_level_eV": 2.99, "relaxation_energy_eV": 1.55}, "at the fixed atoms of charge −1": {"vertical_level_eV": 0.26, "relaxation_energy_eV": 1.18}}}], "U = E(q+1) + E(q−1) − 2E(q), in eV, by q": {"+3": {"HSE06": 0.57, "HISS": 0.35, "TASK": 0.14, "r²SCAN": 0.55}, "+2": {"HSE06": -1.73, "HISS": -1.7, "TASK": -1.24, "r²SCAN": -1.53}, "+1": {"HSE06": -0.37, "HISS": -0.52, "TASK": -1.31, "r²SCAN": -0.62}, "0": {"HSE06": 0.43, "HISS": 0.68, "TASK": 1.49, "r²SCAN": 0.77}}, "charge_states": [{"charge": "+5", "formation_energy_eV": {"HSE06": -5.06, "HISS": -7.4, "r²SCAN": -0.11}, "in_HSE06": {"net_spin_moment_mu_B": 0, "atoms": [{"atom": "N264", "bonds_angstrom": {"O126": 1.201, "O215": 1.26, "Ga2": 2.126}, "bond_angles_degrees": [116.0, 117.9, 125.8], "iao_charge": 0.38}, {"atom": "Ga1", "bonds_angstrom": {"O204": 1.832, "O93": 1.836, "O106": 1.837, "O79": 1.872}, "bond_angles_degrees": [102.1, 107.0, 107.1, 108.4, 113.4, 119.0], "iao_charge_in_the_clean_stack": 1.02}, {"atom": "O221", "bonds_angstrom": {"Zn65": 1.913, "Ga8": 1.93, "Zn23": 2.052, "Zn63": 2.095}, "bond_angles_degrees": [84.1, 86.8, 105.3, 106.7, 126.0, 127.0], "iao_charge": -1.19, "iao_charge_in_the_clean_stack": -0.97}, {"atom": "Ga2", "bonds_angstrom": {"O121": 1.764, "O99": 1.783, "O105": 1.88, "N264": 2.126}, "bond_angles_degrees": [86.9, 91.9, 101.7, 119.3, 125.3, 131.4], "iao_charge": 0.99, "iao_charge_in_the_clean_stack": 1.0}, {"atom": "O126", "bonds_angstrom": {"N264": 1.201, "In18": 2.414}, "bond_angles_degrees": [123.0], "iao_charge": -0.27, "iao_charge_in_the_clean_stack": -0.95}, {"atom": "O215", "bonds_angstrom": {"N264": 1.26, "Zn45": 2.152, "Zn23": 2.218}, "bond_angles_degrees": [116.3, 119.5, 121.6], "iao_charge": -0.54, "iao_charge_in_the_clean_stack": -1.18}, {"atom": "Ga4", "bonds_angstrom": {"O100": 1.809, "O143": 1.837, "O79": 1.875, "O132": 1.878}, "bond_angles_degrees": [99.8, 100.2, 109.5, 112.3, 114.5, 119.1], "iao_charge": 1.01, "iao_charge_in_the_clean_stack": 0.98}, {"atom": "O106", "bonds_angstrom": {"Ga8": 1.829, "Ga1": 1.837, "Zn23": 2.059}, "bond_angles_degrees": [86.5, 133.8, 139.1], "iao_charge": -0.93, "iao_charge_in_the_clean_stack": -1.0}], "new_bonds_angstrom": {"Ga1–O106": 1.84, "Ga2–O99": 1.78, "Ga2–O105": 1.88, "Ga2–N264": 2.13, "Ga3–O67": 2.07, "In17–O231": 2.1, "Zn23–O106": 2.06, "Zn30–O263": 2.23, "Zn45–O215": 2.15, "Zn51–O93": 2.12, "Zn56–O79": 2.03, "Zn59–O122": 2.19, "Zn60–Zn65": 2.58, "Zn60–O74": 2.15, "Zn63–O221": 2.1, "Zn65–O252": 2.09, "O82–Hf152": 2.47, "O94–Hf153": 2.37, "O133–Hf144": 2.27, "Hf155–O202": 2.18, "Hf171–O202": 2.58, "Hf179–O198": 2.65, "O215–N264": 1.26}, "broken_bonds_angstrom": {"Ga1–O221": 4.42, "Ga2–O126": 2.86, "Ga2–O215": 3.04, "Ga4–O106": 3.8, "In14–O143": 3.31, "Zn30–O126": 3.21, "Zn48–O106": 4.83, "Zn51–O252": 3.27, "Zn56–O106": 3.4, "Zn57–O231": 3.08, "Zn63–O215": 4.6, "Zn65–O215": 2.88, "O70–Hf153": 2.99, "O75–Hf165": 2.99, "O99–Hf147": 3.38, "O119–Hf171": 3.52, "Hf144–O200": 3.18, "Hf173–O202": 3.45}, "largest_move_of_a_host_atom_angstrom": {"within 5 Å": 2.65, "beyond": 1.13}, "localised_orbitals": [{"eV": 2.36, "spin": "both", "filling": 0.0, "share_on_the_near_atoms": 0.94, "largest_shares": {"N264": 0.43, "O126": 0.26, "O215": 0.15}}], "included_correction_for_periodic_images_eV": 1.4, "near_atoms_angstrom": {"O215": [0.79, 0.39, 0.21], "N264": [-0.08, 1.23, -0.13], "O126": [-1.22, 0.88, -0.16], "Zn45": [1.27, -1.24, -1.11], "In18": [-1.89, -1.44, -0.29], "O257": [-0.21, -2.44, -0.98], "Zn65": [-0.28, -0.88, 2.56], "Zn23": [2.17, 1.01, 1.83], "O252": [-2.17, -1.26, 1.74], "O242": [2.12, 0.1, -2.31], "O221": [0.49, 0.81, 2.99], "Ga2": [0.27, 3.3, -0.51], "O255": [-0.32, 1.25, -3.12], "O263": [-2.8, -0.37, -1.88], "O222": [0.55, -2.65, 2.05], "O198": [3.0, -1.98, -0.73], "O121": [-0.97, 3.63, 0.7], "O189": [3.73, 0.95, 0.54], "O105": [2.15, 3.39, -0.42], "O106": [2.95, -0.29, 3.24], "O99": [0.26, 3.89, -2.19], "Ga8": [1.75, 0.44, 4.41], "Zn63": [-0.34, 2.25, 4.27], "Ga1": [4.1, -1.72, 3.32], "O204": [3.42, -3.41, 3.12], "O93": [5.35, -1.48, 2.0], "O79": [4.8, -1.56, 5.05], "O143": [3.28, 0.11, 7.07], "O100": [2.57, -2.82, 6.8], "Ga4": [3.88, -1.58, 6.69], "O132": [5.34, -1.67, 7.87]}}, "higher_forms_without_the_electronic_search": {"HSE06": [{"eV_higher": 0.21, "net_spin_moment_mu_B": 0, "new_bonds_angstrom": {"Ga1–O106": 1.84, "Ga2–O99": 1.78, "Ga2–O105": 1.9, "Ga3–O67": 2.07, "In17–O231": 2.11, "Zn23–O106": 2.07, "Zn30–O263": 2.19, "Zn45–N264": 2.2, "Zn51–O93": 2.12, "Zn56–O79": 2.03, "Zn59–O122": 2.19, "Zn60–Zn65": 2.58, "Zn60–O74": 2.18, "Zn63–O221": 2.15, "Zn65–O252": 2.1, "O82–Hf152": 2.48, "O94–Hf153": 2.37, "O126–N264": 1.21, "O133–Hf144": 2.27, "Hf155–O202": 2.19, "Hf171–O202": 2.57, "Hf179–O198": 2.76, "O215–N264": 1.26}, "broken_bonds_angstrom": {"Ga1–O221": 4.38, "Ga2–O126": 3.05, "Ga4–O106": 3.77, "In14–O143": 3.34, "Zn30–O126": 3.45, "Zn48–O106": 4.78, "Zn51–O252": 3.26, "Zn56–O106": 3.34, "Zn57–O231": 3.05, "Zn63–O215": 4.56, "Zn65–O215": 3.73, "O70–Hf153": 2.99, "O99–Hf147": 3.35, "O119–Hf171": 3.54, "Hf144–O200": 3.16, "Hf173–O202": 3.42}}], "r²SCAN": [{"eV_higher": 0.21, "net_spin_moment_mu_B": 0, "new_bonds_angstrom": {"Ga1–O106": 1.84, "Ga2–O99": 1.79, "Ga2–O105": 1.91, "In17–O231": 2.12, "Zn23–O106": 2.07, "Zn30–O263": 2.18, "Zn45–N264": 2.18, "Zn51–O93": 2.12, "Zn56–O79": 2.02, "Zn59–O122": 2.2, "Zn60–Zn65": 2.59, "Zn60–O74": 2.17, "Zn63–O221": 2.15, "Zn65–O252": 2.11, "O82–Hf152": 2.51, "O94–Hf153": 2.37, "O126–N264": 1.22, "O133–Hf144": 2.27, "Hf155–O202": 2.19, "Hf171–O202": 2.59, "Hf179–O198": 2.74, "O215–N264": 1.28}, "broken_bonds_angstrom": {"Ga1–O221": 4.4, "Ga2–O126": 3.02, "Ga4–O106": 3.8, "In14–O143": 3.25, "Zn30–O126": 3.41, "Zn48–O106": 4.8, "Zn51–O252": 3.28, "Zn56–O106": 3.38, "Zn57–O231": 3.02, "Zn63–O215": 4.51, "Zn65–O215": 3.67, "O70–Hf153": 2.96, "O99–Hf147": 3.34, "O119–Hf171": 3.52, "Hf144–O200": 3.14, "Hf173–O202": 3.41}}]}}, {"charge": "+4", "formation_energy_eV": {"HSE06": -3.71, "HISS": -5.71, "r²SCAN": 0.31}, "in_HSE06": {"net_spin_moment_mu_B": 1, "atoms": [{"atom": "N264", "bonds_angstrom": {"O126": 1.276, "O215": 1.358, "Ga2": 1.983}, "bond_angles_degrees": [113.6, 116.3, 128.8], "iao_charge": 0.13}, {"atom": "O126", "bonds_angstrom": {"N264": 1.276, "In18": 2.224}, "bond_angles_degrees": [121.8], "iao_charge": -0.44, "iao_charge_in_the_clean_stack": -0.95}, {"atom": "Ga1", "bonds_angstrom": {"O93": 1.835, "O106": 1.835, "O204": 1.838, "O79": 1.871}, "bond_angles_degrees": [102.3, 106.0, 107.9, 109.1, 113.1, 118.7], "iao_charge": 1.04, "iao_charge_in_the_clean_stack": 1.02}, {"atom": "O221", "bonds_angstrom": {"Ga8": 1.896, "Zn65": 1.925, "Zn63": 2.011, "Zn23": 2.144}, "bond_angles_degrees": [83.4, 90.7, 100.1, 107.1, 128.0, 130.6], "iao_charge": -1.18, "iao_charge_in_the_clean_stack": -0.97}, {"atom": "Ga2", "bonds_angstrom": {"O121": 1.782, "O99": 1.809, "O105": 1.914, "N264": 1.983}, "bond_angles_degrees": [88.2, 94.9, 106.3, 116.9, 126.1, 127.5], "iao_charge": 1.0, "iao_charge_in_the_clean_stack": 1.0}, {"atom": "O215", "bonds_angstrom": {"N264": 1.358, "Zn45": 2.001, "Zn23": 2.025}, "bond_angles_degrees": [113.0, 113.1, 126.4], "iao_charge": -0.73, "iao_charge_in_the_clean_stack": -1.18}, {"atom": "Ga4", "bonds_angstrom": {"O100": 1.808, "O143": 1.838, "O79": 1.866, "O132": 1.886}, "bond_angles_degrees": [97.4, 101.1, 111.0, 113.5, 114.6, 117.5], "iao_charge": 1.02, "iao_charge_in_the_clean_stack": 0.98}, {"atom": "O106", "bonds_angstrom": {"Ga8": 1.835, "Ga1": 1.835, "Zn23": 2.055}, "bond_angles_degrees": [87.4, 132.5, 139.8], "iao_charge": -0.93, "iao_charge_in_the_clean_stack": -1.0}], "new_bonds_angstrom": {"Ga1–O106": 1.84, "Ga2–O99": 1.81, "Ga2–O105": 1.91, "Ga2–N264": 1.98, "Ga3–O67": 2.08, "In17–O231": 2.11, "Zn23–O106": 2.06, "Zn30–O263": 2.2, "Zn45–O215": 2.0, "Zn51–O93": 2.16, "Zn56–O79": 2.01, "Zn59–O122": 2.22, "Zn60–Zn65": 2.61, "Zn60–O74": 2.22, "Zn63–O221": 2.01, "Zn65–O252": 2.11, "O82–Hf152": 2.54, "O94–Hf153": 2.36, "O126–N264": 1.28, "O133–Hf144": 2.27, "Hf155–O202": 2.21, "Hf171–O202": 2.52, "Hf179–O198": 2.58, "O215–N264": 1.36}, "broken_bonds_angstrom": {"Ga1–O221": 4.45, "Ga2–O126": 2.79, "Ga2–O215": 3.02, "Ga4–O106": 3.87, "In14–O143": 3.17, "Zn30–O126": 3.22, "Zn43–O79": 2.5, "Zn48–O106": 4.92, "Zn51–O252": 3.15, "Zn56–O106": 3.47, "Zn57–O231": 3.08, "Zn63–O215": 4.54, "Zn65–O215": 2.64, "O70–Hf153": 3.0, "O75–Hf165": 3.01, "O99–Hf147": 3.32, "O119–Hf171": 3.49, "Hf144–O200": 3.19, "Hf173–O202": 3.42}, "largest_move_of_a_host_atom_angstrom": {"within 5 Å": 2.72, "beyond": 1.12}, "hirshfeld_spins": {"N264": 0.52, "O126": 0.28, "O215": 0.1}, "hyperfine_couplings_MHz": [{"atom": "O126", "isotope": "O-17", "isotropic": -29.9, "principal_values": [-130.3, 18.3, 22.4]}, {"atom": "N264", "isotope": "N-14", "isotropic": 44.6, "principal_values": [7.8, 8.2, 117.9]}, {"atom": "Ga2", "isotope": "Ga-69", "isotropic": -71.6, "principal_values": [-79.0, -71.7, -64.1]}, {"atom": "In18", "isotope": "In-115", "isotropic": 54.9, "principal_values": [50.4, 50.9, 63.3]}], "localised_orbitals": [{"eV": 0.65, "spin": "up", "filling": 1.0, "share_on_the_near_atoms": 0.96, "largest_shares": {"N264": 0.42, "O126": 0.27, "O215": 0.14}}, {"eV": 4.03, "spin": "down", "filling": 0.0, "share_on_the_near_atoms": 0.71, "largest_shares": {"N264": 0.35, "O126": 0.17, "O215": 0.06}}], "included_correction_for_periodic_images_eV": 0.78, "near_atoms_angstrom": {"O215": [0.86, 0.24, 0.38], "N264": [-0.03, 1.16, -0.08], "O126": [-1.25, 0.78, 0.02], "Zn45": [1.29, -1.18, -0.96], "In18": [-1.85, -1.33, -0.31], "O257": [-0.19, -2.42, -1.01], "Zn65": [-0.31, -0.84, 2.49], "Zn23": [2.12, 0.99, 1.78], "Ga2": [0.27, 3.07, -0.5], "O252": [-2.22, -1.35, 1.75], "O242": [2.12, 0.1, -2.31], "O221": [0.42, 0.85, 3.08], "O222": [0.54, -2.64, 2.04], "O255": [-0.34, 1.24, -3.17], "O263": [-2.84, -0.34, -1.93], "O198": [3.03, -1.98, -0.76], "O121": [-0.96, 3.67, 0.64], "O189": [3.77, 0.95, 0.53], "O105": [2.16, 3.35, -0.43], "O106": [2.89, -0.3, 3.19], "O99": [0.28, 3.81, -2.16], "Ga8": [1.73, 0.46, 4.39], "Zn63": [-0.37, 2.28, 4.25], "Ga1": [4.06, -1.7, 3.31], "O204": [3.42, -3.41, 3.11], "O93": [5.34, -1.48, 2.01], "O79": [4.74, -1.5, 5.04], "O100": [2.61, -2.85, 6.84], "Ga4": [3.88, 6.7], "O143": [3.3, 0.1, 7.21], "O132": [5.36, -1.68, 7.87]}}, "higher_forms_without_the_electronic_search": {"HSE06": [{"eV_higher": 0.15, "net_spin_moment_mu_B": 1, "new_bonds_angstrom": {"Ga1–O106": 1.83, "Ga2–O99": 1.81, "Ga2–O105": 1.94, "Ga3–O67": 2.09, "In17–O231": 2.13, "Zn23–O106": 2.09, "Zn30–O263": 2.2, "Zn45–N264": 2.04, "Zn51–O93": 2.14, "Zn56–O79": 2.01, "Zn59–O122": 2.21, "Zn60–Zn65": 2.61, "Zn60–O74": 2.25, "Zn63–O221": 2.05, "Zn65–O252": 2.11, "O82–Hf152": 2.54, "O94–Hf153": 2.35, "O126–N264": 1.28, "O133–Hf144": 2.27, "Hf155–O202": 2.22, "Hf171–O202": 2.53, "Hf179–O198": 2.71, "O215–N264": 1.36}, "broken_bonds_angstrom": {"Ga1–O221": 4.41, "Ga2–O126": 2.89, "Ga4–O106": 3.88, "In14–O143": 3.18, "Zn30–O126": 3.52, "Zn43–O79": 2.51, "Zn48–O106": 4.92, "Zn51–O252": 3.17, "Zn56–O106": 3.46, "Zn57–O231": 3.09, "Zn63–O215": 4.49, "Zn65–O215": 3.56, "O70–Hf153": 3.0, "O75–Hf165": 2.99, "O99–Hf147": 3.31, "O119–Hf171": 3.5, "Hf144–O200": 3.18, "Hf173–O202": 3.39}}, {"eV_higher": 0.76, "net_spin_moment_mu_B": 1, "new_bonds_angstrom": {"Ga2–O99": 1.81, "Ga2–O105": 1.91, "Ga2–N264": 2.1, "Ga3–O67": 2.06, "In17–O231": 2.09, "Zn30–O263": 2.12, "Zn45–O215": 2.16, "Zn59–O122": 2.23, "O82–Hf152": 2.51, "O94–Hf153": 2.37, "O126–N264": 1.27, "O133–Hf144": 2.25, "Hf155–O202": 2.23, "Hf171–O202": 2.51, "Hf179–O198": 2.7, "O215–N264": 1.39}, "broken_bonds_angstrom": {"Ga2–O126": 2.92, "Ga2–O215": 3.17, "Zn30–O126": 3.35, "Zn57–O231": 2.98, "Zn63–O215": 4.8, "O70–Hf153": 2.96, "O99–Hf147": 3.24, "O119–Hf171": 3.47, "Hf144–O200": 3.14, "Hf173–O202": 3.4}}], "r²SCAN": [{"eV_higher": 0.12, "net_spin_moment_mu_B": 1, "new_bonds_angstrom": {"Ga1–O106": 1.84, "Ga2–O99": 1.81, "Ga2–O105": 1.94, "In17–O231": 2.14, "Zn23–O106": 2.06, "Zn30–O263": 2.18, "Zn45–N264": 2.04, "Zn51–O93": 2.14, "Zn56–O79": 1.98, "Zn59–O122": 2.24, "Zn60–Zn65": 2.61, "Zn63–O221": 2.04, "Zn65–O252": 2.12, "O82–Hf152": 2.57, "O94–Hf153": 2.36, "O126–N264": 1.3, "O133–Hf144": 2.26, "Hf155–O202": 2.22, "Hf171–O202": 2.55, "Hf179–O198": 2.72, "O215–N264": 1.38}, "broken_bonds_angstrom": {"Ga1–O221": 4.43, "Ga2–O126": 2.87, "Ga4–O106": 3.92, "In14–O143": 3.02, "Zn30–O126": 3.49, "Zn43–O79": 2.65, "Zn48–O106": 4.97, "Zn51–O252": 3.19, "Zn56–O106": 3.52, "Zn57–O231": 3.06, "Zn63–O215": 4.49, "Zn65–O215": 3.54, "O70–Hf153": 2.98, "O99–Hf147": 3.31, "O119–Hf171": 3.49, "Hf144–O200": 3.15, "Hf173–O202": 3.39}}, {"eV_higher": 0.6, "net_spin_moment_mu_B": 1, "new_bonds_angstrom": {"Ga2–O99": 1.81, "Ga2–O105": 1.91, "Ga2–N264": 2.11, "In17–O231": 2.11, "Zn30–O263": 2.11, "Zn45–O215": 2.15, "Zn59–O122": 2.24, "O82–Hf152": 2.55, "O94–Hf153": 2.38, "O126–N264": 1.28, "O133–Hf144": 2.26, "Hf155–O202": 2.23, "Hf171–O202": 2.52, "Hf179–O198": 2.66, "O215–N264": 1.44}, "broken_bonds_angstrom": {"Ga2–O126": 2.93, "Ga2–O215": 3.21, "Zn30–O126": 3.32, "Zn57–O231": 2.95, "Zn63–O215": 4.8, "O70–Hf153": 2.93, "O99–Hf147": 3.23, "O119–Hf171": 3.45, "Hf144–O200": 3.11, "Hf173–O202": 3.4}}]}}, {"charge": "+3", "formation_energy_eV": {"HSE06": -1.17, "HISS": -2.44, "r²SCAN": 1.78}, "in_HSE06": {"net_spin_moment_mu_B": 0, "atoms": [{"atom": "N264", "bonds_angstrom": {"O126": 1.37, "O215": 1.465, "Ga2": 2.076, "Zn45": 2.116}, "bond_angles_degrees": [98.6, 105.0, 105.6, 107.6, 110.3, 127.6], "iao_charge": -0.22}, {"atom": "Ga2", "bonds_angstrom": {"O121": 1.797, "O99": 1.854, "O105": 1.971, "N264": 2.076}, "bond_angles_degrees": [83.2, 102.1, 107.9, 111.0, 119.4, 133.7], "iao_charge": 1.01, "iao_charge_in_the_clean_stack": 1.0}, {"atom": "O126", "bonds_angstrom": {"N264": 1.37, "In18": 2.073}, "bond_angles_degrees": [118.8], "iao_charge": -0.55, "iao_charge_in_the_clean_stack": -0.95}, {"atom": "O215", "bonds_angstrom": {"N264": 1.465, "Zn23": 1.904, "Zn65": 1.972}, "bond_angles_degrees": [98.9, 114.3, 123.2], "iao_charge": -0.83, "iao_charge_in_the_clean_stack": -1.18}, {"atom": "Zn30", "bonds_angstrom": {"O134": 1.891, "O226": 1.948, "O231": 2.024, "O263": 2.094}, "bond_angles_degrees": [81.2, 100.8, 105.9, 107.1, 122.2, 136.6], "iao_charge": 1.5, "iao_charge_in_the_clean_stack": 1.5}, {"atom": "Zn57", "bonds_angstrom": {"O260": 1.87, "O90": 1.891, "O141": 1.946}, "bond_angles_degrees": [95.4, 102.3, 151.5], "iao_charge": 1.46, "iao_charge_in_the_clean_stack": 1.48}, {"atom": "O231", "bonds_angstrom": {"Hf173": 1.992, "Zn30": 2.024, "In17": 2.085}, "bond_angles_degrees": [110.4, 114.9, 116.6], "iao_charge": -0.93}, {"atom": "Zn63", "bonds_angstrom": {"O216": 1.898, "O128": 1.913, "O89": 1.987}, "bond_angles_degrees": [84.8, 134.4, 140.6], "iao_charge": 1.48, "iao_charge_in_the_clean_stack": 1.5}], "new_bonds_angstrom": {"Ga2–O99": 1.85, "Ga2–O105": 1.97, "Ga2–N264": 2.08, "Ga3–O67": 2.08, "In17–O231": 2.09, "Zn30–O263": 2.09, "Zn45–N264": 2.12, "Zn59–O122": 2.26, "O82–Hf152": 2.58, "O94–Hf153": 2.35, "O126–N264": 1.37, "O133–Hf144": 2.26, "Hf155–O202": 2.26, "Hf171–O202": 2.42, "Hf179–O198": 2.69, "O215–N264": 1.46}, "broken_bonds_angstrom": {"Ga2–O126": 2.65, "Ga2–O215": 2.84, "Zn30–O126": 3.35, "Zn57–O231": 2.95, "Zn63–O215": 3.82, "O70–Hf153": 2.98, "O99–Hf147": 3.14, "O119–Hf171": 3.44, "Hf144–O200": 3.16, "Hf173–O202": 3.34}, "largest_move_of_a_host_atom_angstrom": {"within 5 Å": 1.96, "beyond": 1.04}, "localised_orbitals": [{"eV": 0.51, "spin": "both", "filling": 1.0, "share_on_the_near_atoms": 0.92, "largest_shares": {"N264": 0.3, "O126": 0.24, "O215": 0.14, "Zn45": 0.06}}], "included_correction_for_periodic_images_eV": 0.51, "near_atoms_angstrom": {"N264": [0.27, 0.65, 0.08], "O126": [-1.09, 0.49, 0.06], "O215": [0.64, 0.61, 1.5], "Zn45": [1.22, -0.98, -0.88], "In18": [-1.86, -1.4, -0.33], "O257": [-0.13, -2.41, -1.02], "Ga2": [0.35, 2.66, -0.46], "Zn65": [0.44, -1.0, 2.62], "O242": [2.12, 0.12, -2.3], "Zn23": [2.48, 0.98, 1.84], "O255": [-0.37, 1.18, -3.19], "O263": [-2.88, -0.33, -1.97], "O222": [0.52, -2.83, 2.01], "O121": [-0.82, 3.4, 0.69], "O198": [2.96, -1.94, -0.66], "O252": [-2.78, -1.85, 1.63], "O105": [2.23, 3.23, -0.42], "In17": [3.4, 1.63, -1.4], "O189": [3.9, 0.96, 0.5], "O99": [0.34, 3.55, -2.08], "Zn30": [-4.3, 0.74, -0.85], "O134": [-4.27, 2.13, 0.43], "O226": [-4.87, -1.07, -0.42], "O260": [-2.98, 2.45, -3.29], "Zn63": [-0.27, 2.46, 4.71], "O216": [-1.94, 1.56, 4.86], "Zn57": [-3.71, 3.65, -2.05], "O89": [1.67, 2.16, 5.0], "O128": [0.27, 4.16, 4.01], "O90": [-3.61, 4.66, -0.45], "O231": [5.33, 1.46, -2.16], "Hf173": [5.3, 0.62, -3.96], "O141": [-4.22, 5.16, -3.18]}}, "higher_forms_without_the_electronic_search": {"r²SCAN": [{"eV_higher": 0.13, "net_spin_moment_mu_B": 0, "new_bonds_angstrom": {"Ga1–O106": 1.83, "Ga2–O99": 1.84, "Ga2–O105": 1.97, "Ga2–N264": 2.07, "In17–O231": 2.12, "In18–N264": 2.51, "Zn23–O106": 2.07, "Zn27–O126": 2.27, "Zn45–O215": 1.91, "Zn51–O93": 2.2, "Zn56–O79": 1.95, "Zn60–O74": 2.16, "Zn63–O103": 2.23, "Zn63–O221": 1.93, "Zn65–O252": 2.2, "O82–Hf152": 2.63, "O94–Hf153": 2.35, "O126–N264": 1.26, "O133–Hf144": 2.27, "Hf155–O202": 2.24, "Hf171–O202": 2.45, "Hf179–O198": 2.46}, "broken_bonds_angstrom": {"Ga1–O221": 4.53, "Ga2–O126": 2.72, "Ga2–O215": 3.16, "Ga4–O106": 3.98, "In14–O143": 2.78, "In18–O126": 2.59, "Zn30–O126": 2.7, "Zn43–O79": 2.92, "Zn48–O106": 5.07, "Zn51–O252": 3.17, "Zn56–O106": 3.67, "Zn57–O231": 3.08, "Zn63–O89": 3.45, "Zn63–O215": 4.25, "O70–Hf153": 2.99, "O75–Hf165": 2.98, "O99–Hf147": 3.28, "O119–Hf171": 3.47, "Hf144–O200": 3.19, "Hf173–O202": 3.37}}]}}, {"charge": "+2", "formation_energy_eV": {"HSE06": 1.94, "HISS": 1.18, "r²SCAN": 3.81}, "in_HSE06": {"net_spin_moment_mu_B": 1, "atoms": [{"atom": "N264", "bonds_angstrom": {"O126": 1.374, "Ga2": 1.909, "Zn45": 2.009}, "bond_angles_degrees": [72.2, 115.1, 170.4], "iao_charge": -0.48}, {"atom": "O126", "bonds_angstrom": {"N264": 1.374, "Ga2": 1.983, "In18": 2.118}, "bond_angles_degrees": [66.5, 119.0, 169.3], "iao_charge": -0.43, "iao_charge_in_the_clean_stack": -0.95}, {"atom": "Zn30", "bonds_angstrom": {"O134": 1.894, "O226": 1.943, "O231": 1.998, "O263": 2.096}, "bond_angles_degrees": [81.9, 96.9, 109.2, 113.5, 116.9, 138.4], "iao_charge": 1.49, "iao_charge_in_the_clean_stack": 1.5}, {"atom": "O119", "bonds_angstrom": {"Hf165": 2.017, "Hf152": 2.049, "Hf180": 2.059}, "bond_angles_degrees": [98.3, 121.5, 139.4], "iao_charge": -0.74, "iao_charge_in_the_clean_stack": -0.77}, {"atom": "Hf171", "bonds_angstrom": {"O94": 1.948, "O75": 2.084, "O88": 2.093, "O247": 2.114, "O248": 2.12, "O202": 2.286}, "iao_charge": 1.54, "iao_charge_in_the_clean_stack": 1.5}, {"atom": "Hf147", "bonds_angstrom": {"O255": 2.052, "O99": 2.117, "O224": 2.143, "O202": 2.145, "O94": 2.176, "O242": 2.216, "O69": 2.222}, "iao_charge": 1.52, "iao_charge_in_the_clean_stack": 1.51}, {"atom": "O229", "bonds_angstrom": {"Hf173": 2.017, "Hf179": 2.062, "Hf178": 2.093}, "bond_angles_degrees": [106.6, 109.8, 143.1], "iao_charge": -0.73, "iao_charge_in_the_clean_stack": -0.77}], "new_bonds_angstrom": {"Ga2–N264": 1.91, "Ga3–O67": 2.1, "In17–O231": 2.23, "Zn30–O263": 2.1, "Zn45–N264": 2.01, "Zn59–O122": 2.26, "Zn60–O74": 2.27, "O82–Hf152": 2.72, "O94–Hf153": 2.68, "O126–N264": 1.37, "Hf171–O202": 2.29}, "broken_bonds_angstrom": {"Zn30–O126": 3.63, "O119–Hf171": 3.25, "Hf147–O229": 3.04}, "largest_move_of_a_host_atom_angstrom": {"within 5 Å": 1.28, "beyond": 0.68}, "hirshfeld_spins": {"N264": 0.64, "O126": 0.26}, "hyperfine_couplings_MHz": [{"atom": "O126", "isotope": "O-17", "isotropic": -29.0, "principal_values": [-122.3, 15.4, 19.9]}, {"atom": "N264", "isotope": "N-14", "isotropic": 35.8, "principal_values": [-3.7, -0.2, 111.2]}, {"atom": "Ga2", "isotope": "Ga-69", "isotropic": -100.7, "principal_values": [-108.1, -98.3, -95.8]}, {"atom": "Zn45", "isotope": "Zn-67", "isotropic": -17.7, "principal_values": [-19.8, -17.3, -16.0]}], "localised_orbitals": [{"eV": 3.19, "spin": "down", "filling": 0.0, "share_on_the_near_atoms": 0.7, "largest_shares": {"N264": 0.41, "O126": 0.16}}], "included_correction_for_periodic_images_eV": 0.29, "near_atoms_angstrom": {"N264": [0.48, 0.36, -0.04], "O126": [-0.79, 0.09, 0.42], "Zn45": [1.36, -1.15, -1.03], "Ga2": [-0.08, 1.84, 1.03], "In18": [-1.84, -1.56, -0.37], "O257": [-0.11, -2.49, -1.07], "O215": [0.48, 1.11, 2.61], "Zn65": [0.46, -0.93, 2.8], "O242": [2.2, 0.12, -2.41], "Zn23": [2.45, 0.96, 1.94], "O263": [-2.75, -0.31, -1.88], "O255": [-0.39, 1.18, -3.17], "O222": [0.5, -2.74, 2.02], "O121": [-0.9, 3.34, 0.76], "O198": [2.95, -2.0, -0.33], "O252": [-2.74, -1.82, 1.62], "O189": [3.83, 0.94, 0.56], "Zn30": [-4.16, 0.76, -0.75], "O99": [1.01, 3.27, -2.75], "Hf147": [1.48, -3.92], "O134": [-4.18, 2.01, 0.67], "Hf179": [2.97, -1.52, -3.55], "O226": [-4.8, -1.03, -0.35], "O202": [3.47, 2.16, -3.4], "O224": [0.98, 0.1, -5.41], "O231": [-5.35, 1.78, -1.99], "O69": [0.36, 2.99, -5.22], "O229": [3.8, -0.16, -4.85], "Hf173": [5.25, 0.81, -3.83], "O94": [2.61, 2.02, -5.73], "O88": [3.59, 4.78, -3.67], "Hf178": [2.72, -0.14, -6.64], "Hf152": [2.75, -4.31, -5.07], "Hf171": [3.85, 3.44, -5.25], "Hf180": [5.03, -4.79, -3.02], "O248": [-5.28, 2.49, -4.91], "O247": [2.5, 4.85, -6.05], "O119": [4.79, -4.46, -5.04], "O75": [4.62, 3.91, -7.13], "Hf165": [-5.13, -4.54, -6.74]}}}, {"charge": "+1", "formation_energy_eV": {"HSE06": 3.32, "HISS": 3.1, "r²SCAN": 4.3}, "in_HSE06": {"net_spin_moment_mu_B": 0, "atoms": [{"atom": "N264", "bonds_angstrom": {"O126": 1.565, "Ga2": 1.893, "Zn45": 1.964, "Zn23": 2.072}, "bond_angles_degrees": [69.5, 86.1, 102.7, 112.3, 116.7, 161.4], "iao_charge": -0.92}, {"atom": "Zn30", "bonds_angstrom": {"O134": 1.889, "O226": 1.94, "O231": 1.996, "O263": 2.12}, "bond_angles_degrees": [81.7, 97.1, 108.2, 116.0, 117.3, 137.5], "iao_charge": 1.48, "iao_charge_in_the_clean_stack": 1.5}, {"atom": "O126", "bonds_angstrom": {"N264": 1.565, "Ga2": 1.99, "Zn65": 2.079, "In18": 2.118}, "bond_angles_degrees": [63.0, 96.9, 97.1, 120.3, 122.2, 137.9], "iao_charge": -0.63, "iao_charge_in_the_clean_stack": -0.95}, {"atom": "O119", "bonds_angstrom": {"Hf165": 2.013, "Hf152": 2.05, "Hf180": 2.059}, "bond_angles_degrees": [98.2, 121.7, 138.9], "iao_charge": -0.74, "iao_charge_in_the_clean_stack": -0.77}, {"atom": "Hf171", "bonds_angstrom": {"O94": 1.954, "O88": 2.084, "O75": 2.085, "O247": 2.121, "O248": 2.126, "O202": 2.243}, "iao_charge": 1.53, "iao_charge_in_the_clean_stack": 1.5}, {"atom": "Hf147", "bonds_angstrom": {"O255": 2.049, "O99": 2.112, "O224": 2.146, "O202": 2.152, "O94": 2.169, "O242": 2.177, "O69": 2.251}, "iao_charge": 1.51, "iao_charge_in_the_clean_stack": 1.51}, {"atom": "O229", "bonds_angstrom": {"Hf173": 2.019, "Hf179": 2.088, "Hf178": 2.093}, "bond_angles_degrees": [106.3, 112.3, 141.4], "iao_charge": -0.74, "iao_charge_in_the_clean_stack": -0.77}], "new_bonds_angstrom": {"Ga2–N264": 1.89, "Ga3–O67": 2.09, "In17–O231": 2.25, "Zn23–N264": 2.07, "Zn30–O263": 2.12, "Zn45–N264": 1.96, "Zn59–O122": 2.27, "Zn60–O74": 2.25, "Zn65–O126": 2.08, "O82–Hf152": 2.75, "O94–Hf153": 2.62, "O126–N264": 1.56, "Hf171–O202": 2.24, "Hf179–O198": 2.79}, "broken_bonds_angstrom": {"Zn30–O126": 4.11, "O119–Hf171": 3.28, "Hf147–O229": 2.97}, "largest_move_of_a_host_atom_angstrom": {"within 5 Å": 1.73, "beyond": 0.69}, "localised_orbitals": [{"eV": 0.33, "spin": "both", "filling": 1.0, "share_on_the_near_atoms": 0.92, "largest_shares": {"N264": 0.48, "O126": 0.16}}], "included_correction_for_periodic_images_eV": 0.05, "near_atoms_angstrom": {"N264": [0.79, 0.35, 0.31], "O126": [-0.53, -0.24, 0.9], "Zn45": [1.34, -1.02, -0.99], "Ga2": [-0.21, 1.7, 1.18], "In18": [-1.78, -1.47, -0.3], "O257": [-0.08, -2.45], "Zn65": [0.26, -0.89, 2.71], "Zn23": [2.3, 0.79, 1.67], "O215": [0.22, 1.18, 2.89], "O263": [-2.67, -0.25, -1.83], "O242": [2.23, 0.18, -2.42], "O255": [-0.34, 1.22, -3.19], "O121": [-0.97, 3.23, 0.79], "O222": [0.44, -2.83, 2.06], "O198": [3.04, -1.96, -0.67], "O252": [-2.78, -1.86, 1.65], "O189": [3.91, 0.92, 0.47], "Zn30": [-4.16, 0.78, -0.73], "O99": [1.09, 3.3, -2.8], "Hf147": [1.54, 1.58, -3.94], "O134": [-4.24, 2.03, 0.68], "Hf179": [3.03, -1.52, -3.42], "O226": [-4.74, -1.03, -0.35], "O202": [3.54, 2.18, -3.43], "O224": [1.0, 0.13, -5.43], "O231": [-5.3, 1.8, -2.02], "O69": [0.4, 3.01, -5.24], "O229": [3.8, -0.15, -4.79], "Hf173": [5.3, 0.81, -3.84], "O94": [2.64, 2.03, -5.75], "O88": [3.65, 4.8, -3.69], "Hf178": [2.76, -0.17, -6.61], "Hf152": [2.8, -4.28, -5.06], "Hf171": [3.9, 3.44, -5.25], "O248": [-5.23, 2.5, -4.92], "Hf180": [5.1, -4.78, -3.02], "O247": [2.55, 4.87, -6.05], "O119": [4.84, -4.43, -5.04], "O75": [4.66, 3.9, -7.14], "Hf165": [-5.09, -4.52, -6.74]}}, "higher_forms_without_the_electronic_search": {"r²SCAN": [{"eV_higher": 0.37, "net_spin_moment_mu_B": 0, "new_bonds_angstrom": {"Ga2–N264": 1.97, "In17–N264": 2.43, "Zn23–N264": 2.05, "Zn30–O263": 2.17, "Zn45–N264": 2.06, "Zn65–O126": 2.24, "O126–N264": 1.64}, "broken_bonds_angstrom": {"Zn30–O126": 4.07}}, {"eV_higher": 0.46, "net_spin_moment_mu_B": 0, "new_bonds_angstrom": {"Ga2–N264": 1.91, "In17–N264": 2.17, "Zn23–N264": 2.02, "Zn45–N264": 1.97}}, {"eV_higher": 0.52, "net_spin_moment_mu_B": 0, "new_bonds_angstrom": {"Ga2–N264": 1.88, "In17–N264": 2.29, "Zn45–N264": 2.03, "O215–N264": 1.59}, "broken_bonds_angstrom": {"Zn63–O215": 3.86}}, {"eV_higher": 0.6, "net_spin_moment_mu_B": 0, "new_bonds_angstrom": {"Ga2–N264": 1.94, "In17–O231": 2.24, "Zn23–N264": 1.94, "Zn45–N264": 1.98, "Zn65–N264": 2.14, "O94–Hf153": 2.7, "Hf171–O202": 2.3}, "broken_bonds_angstrom": {"Zn23–O215": 2.8, "O119–Hf171": 3.22, "Hf147–O229": 2.85}}]}}, {"charge": "0", "formation_energy_eV": {"HSE06": 4.33, "HISS": 4.5, "r²SCAN": 4.17}, "in_HSE06": {"net_spin_moment_mu_B": 1, "atoms": [{"atom": "N264", "bonds_angstrom": {"Ga2": 1.895, "Zn45": 1.994, "In18": 2.151}, "bond_angles_degrees": [106.4, 113.4, 140.2], "iao_charge": -0.82}, {"atom": "In12", "bonds_angstrom": {"O134": 2.116, "O203": 2.129, "O130": 2.137, "O107": 2.155, "O246": 2.235}, "iao_charge": 1.06, "iao_charge_in_the_clean_stack": 1.1}, {"atom": "O189", "bonds_angstrom": {"Zn23": 1.898, "Zn38": 1.982, "In17": 2.079, "Zn45": 2.21}, "bond_angles_degrees": [88.1, 104.7, 105.5, 113.2, 121.5, 122.7], "iao_charge": -1.21}, {"atom": "In17", "bonds_angstrom": {"O189": 2.079, "O105": 2.111, "O134": 2.124, "O202": 2.13, "O231": 2.202}, "iao_charge": 1.07, "iao_charge_in_the_clean_stack": 1.13}, {"atom": "O242", "bonds_angstrom": {"Zn45": 1.953, "Hf179": 1.979, "Hf147": 2.071}, "bond_angles_degrees": [110.8, 110.8, 136.3], "iao_charge": -0.89, "iao_charge_in_the_clean_stack": -0.9}, {"atom": "In18", "bonds_angstrom": {"O257": 2.067, "O197": 2.097, "N264": 2.151, "O263": 2.157, "O252": 2.31}, "iao_charge": 1.03, "iao_charge_in_the_clean_stack": 1.07}, {"atom": "O126", "bonds_angstrom": {"Ga2": 1.933, "Zn30": 2.022, "Zn27": 2.083, "Zn44": 2.176}, "bond_angles_degrees": [78.9, 92.8, 93.7, 101.7, 121.1, 136.9], "iao_charge": -1.17, "iao_charge_in_the_clean_stack": -0.95}, {"atom": "Zn27", "bonds_angstrom": {"O90": 1.898, "O103": 2.007, "O126": 2.083, "O121": 2.13}, "bond_angles_degrees": [79.6, 87.1, 96.0, 110.2, 118.5, 144.0], "iao_charge": 1.47, "iao_charge_in_the_clean_stack": 1.49}], "new_bonds_angstrom": {"Ga2–N264": 1.9, "In12–O246": 2.24, "In17–O134": 2.12, "In17–O231": 2.2, "In18–N264": 2.15, "Zn27–O126": 2.08, "Zn30–O263": 2.07, "Zn44–O126": 2.18, "Zn45–O189": 2.21, "Zn45–N264": 1.99, "Zn61–O134": 2.11, "O108–Hf152": 2.55}, "broken_bonds_angstrom": {"In12–O189": 4.0, "In17–O242": 3.79, "In18–O126": 3.38, "Zn27–O134": 2.42, "Zn30–O134": 2.97, "Zn44–O246": 2.99, "Zn45–O257": 2.72}, "largest_move_of_a_host_atom_angstrom": {"within 5 Å": 1.73, "beyond": 1.22}, "hirshfeld_spins": {"N264": 0.8}, "hyperfine_couplings_MHz": [{"atom": "In18", "isotope": "In-115", "isotropic": -255.8, "principal_values": [-265.9, -255.4, -246.1]}, {"atom": "Ga2", "isotope": "Ga-69", "isotropic": -148.0, "principal_values": [-154.0, -149.1, -141.0]}, {"atom": "N264", "isotope": "N-14", "isotropic": 30.7, "principal_values": [-9.9, -8.6, 110.4]}, {"atom": "O215", "isotope": "O-17", "isotropic": -19.8, "principal_values": [-36.0, -11.8, -11.5]}], "localised_orbitals": [{"eV": 2.81, "spin": "down", "filling": 0.0, "share_on_the_near_atoms": 0.87, "largest_shares": {"N264": 0.6}}], "included_correction_for_periodic_images_eV": -0.01, "near_atoms_angstrom": {"N264": [0.0, 0.0, 0.0], "Ga2": [-0.71, 1.53, 0.87], "Zn45": [1.73, -0.7, -0.69], "In18": [-1.49, -1.48, -0.47], "O215": [0.3, 1.1, 2.47], "Zn65": [0.4, -0.88, 2.71], "O257": [-0.01, -2.71, -1.24], "O126": [-2.62, 1.33, 1.02], "O263": [-2.56, -0.29, -1.91], "Zn23": [2.31, 1.19, 1.9], "O242": [1.95, -0.22, -2.57], "O189": [3.21, 0.58, 0.33], "O222": [0.48, -2.68, 1.98], "O255": [-0.3, -3.26], "O121": [-0.83, 3.32, 0.69], "O252": [-2.61, -1.79, 1.53], "O198": [3.02, -2.12, -0.31], "Zn30": [-3.74, 0.75, -0.56], "O197": [-2.93, -2.87, -1.09], "Hf147": [1.71, 1.49, -3.72], "O105": [2.71, 3.48, -0.26], "Zn27": [-2.96, 3.36, 0.69], "Zn38": [4.43, -0.97, 0.38], "Zn44": [-2.98, 2.03, 3.05], "In17": [4.25, 2.09, -0.64], "O202": [3.6, 1.94, -2.66], "Hf179": [3.08, -1.54, -3.51], "O107": [3.07, 2.76, 2.73], "O103": [-2.84, 3.91, 2.62], "O231": [-4.9, 1.8, -1.8], "O203": [-4.73, 1.22, 3.12], "O90": [-3.59, 4.62, -0.58], "O134": [-5.34, 2.9, 0.72], "In12": [5.2, 3.04, 2.78], "O130": [4.53, 4.92, 2.04], "O246": [-4.86, 3.65, 4.72]}}, "higher_forms_without_the_electronic_search": {"HSE06": [{"eV_higher": 0.1, "net_spin_moment_mu_B": 1, "new_bonds_angstrom": {"Ga2–N264": 1.92, "In17–O134": 2.14, "In17–O231": 2.2, "In18–N264": 2.18, "Zn27–O126": 2.13, "Zn30–O263": 2.08, "Zn45–N264": 2.04, "Zn61–O134": 2.11}, "broken_bonds_angstrom": {"In17–O242": 3.68, "In18–O126": 3.21, "Zn30–O134": 2.84}}], "r²SCAN": [{"eV_higher": 0.18, "net_spin_moment_mu_B": 1, "new_bonds_angstrom": {"Ga2–N264": 1.92, "In17–O134": 2.15, "In17–O231": 2.2, "In18–N264": 2.19, "Zn27–O126": 2.14, "Zn30–O263": 2.08, "Zn45–N264": 2.01, "Zn52–O126": 2.29, "Zn61–O134": 2.12}, "broken_bonds_angstrom": {"Ga3–O67": 2.92, "In17–O242": 3.66, "In18–O126": 3.19, "Zn30–O134": 2.81}}, {"eV_higher": 0.32, "net_spin_moment_mu_B": 1, "new_bonds_angstrom": {"Ga2–N264": 1.92, "In17–O231": 2.25, "Zn23–N264": 1.94, "Zn45–N264": 1.94, "O94–Hf153": 2.68, "Hf171–O202": 2.28, "Hf179–O198": 2.71}, "broken_bonds_angstrom": {"Zn23–O215": 2.53, "O119–Hf171": 3.23, "Hf147–O229": 2.88}}, {"eV_higher": 0.43, "net_spin_moment_mu_B": 1, "new_bonds_angstrom": {"Ga2–N264": 1.92, "In17–N264": 2.21, "Zn23–N264": 2.16, "Zn45–N264": 1.99}}, {"eV_higher": 0.63, "net_spin_moment_mu_B": 1, "new_bonds_angstrom": {"Ga2–N264": 1.91, "In17–N264": 2.16, "Zn23–N264": 2.16, "Zn30–O263": 2.22, "Zn45–N264": 1.98, "Zn65–O126": 2.07}, "broken_bonds_angstrom": {"Zn30–O126": 3.36, "Zn65–O221": 2.96}}, {"eV_higher": 0.69, "net_spin_moment_mu_B": 1, "new_bonds_angstrom": {"Ga2–N264": 1.89, "In17–O231": 2.31, "Zn23–N264": 1.95, "Zn30–O263": 2.15, "Zn45–N264": 1.92, "Zn65–O126": 2.11, "O94–Hf153": 2.62, "Hf171–O202": 2.27, "Hf179–O198": 2.69}, "broken_bonds_angstrom": {"Zn30–O126": 3.36, "Zn65–O221": 2.86, "O119–Hf171": 3.25, "Hf147–O229": 2.93}}]}}, {"charge": "−1", "formation_energy_eV": {"HSE06": 5.77, "HISS": 6.58, "r²SCAN": 4.8}, "in_HSE06": {"net_spin_moment_mu_B": 0, "atoms": [{"atom": "N264", "bonds_angstrom": {"Ga2": 1.877, "Zn45": 1.957, "Zn65": 2.034, "In18": 2.092}, "bond_angles_degrees": [93.8, 103.6, 104.9, 110.0, 114.0, 128.1], "iao_charge": -1.27}, {"atom": "In12", "bonds_angstrom": {"O134": 2.113, "O203": 2.127, "O107": 2.139, "O130": 2.142, "O246": 2.24}, "iao_charge": 1.06, "iao_charge_in_the_clean_stack": 1.1}, {"atom": "O189", "bonds_angstrom": {"Zn23": 1.923, "Zn38": 1.974, "In17": 2.088, "Zn45": 2.182}, "bond_angles_degrees": [90.7, 100.7, 102.1, 114.4, 123.0, 125.5], "iao_charge": -1.21}, {"atom": "In17", "bonds_angstrom": {"O189": 2.088, "O105": 2.104, "O134": 2.105, "O202": 2.116, "O231": 2.232}, "iao_charge": 1.07, "iao_charge_in_the_clean_stack": 1.13}, {"atom": "O242", "bonds_angstrom": {"Zn45": 1.952, "Hf179": 1.981, "Hf147": 2.045}, "bond_angles_degrees": [106.6, 112.3, 138.7], "iao_charge": -0.88, "iao_charge_in_the_clean_stack": -0.9}, {"atom": "In18", "bonds_angstrom": {"O257": 2.075, "N264": 2.092, "O197": 2.112, "O263": 2.166, "O252": 2.409}, "iao_charge": 1.0, "iao_charge_in_the_clean_stack": 1.07}, {"atom": "O126", "bonds_angstrom": {"Ga2": 1.968, "Zn30": 2.007, "Zn27": 2.082, "Zn44": 2.115}, "bond_angles_degrees": [80.8, 92.2, 94.3, 101.1, 122.0, 136.9], "iao_charge": -1.19, "iao_charge_in_the_clean_stack": -0.95}, {"atom": "Zn27", "bonds_angstrom": {"O90": 1.899, "O103": 2.019, "O121": 2.061, "O126": 2.082}, "bond_angles_degrees": [80.6, 89.3, 94.3, 114.2, 118.2, 143.2], "iao_charge": 1.47, "iao_charge_in_the_clean_stack": 1.49}], "new_bonds_angstrom": {"Ga2–N264": 1.88, "In12–O246": 2.24, "In17–O134": 2.11, "In17–O231": 2.23, "In18–N264": 2.09, "Zn27–O126": 2.08, "Zn30–O263": 2.1, "Zn44–O126": 2.12, "Zn45–O189": 2.18, "Zn45–N264": 1.96, "Zn61–O134": 2.1, "Zn65–N264": 2.03, "O108–Hf152": 2.6, "Hf179–O198": 2.44}, "broken_bonds_angstrom": {"In12–O189": 3.99, "In17–O242": 3.73, "In18–O126": 3.36, "Zn27–O134": 2.53, "Zn30–O134": 2.94, "Zn44–O246": 3.02, "Zn45–O257": 2.78}, "largest_move_of_a_host_atom_angstrom": {"within 5 Å": 1.69}, "localised_orbitals": [{"eV": 0.58, "spin": "both", "filling": 1.0, "share_on_the_near_atoms": 0.84, "largest_shares": {"N264": 0.37, "O215": 0.14, "Zn65": 0.09}}], "included_correction_for_periodic_images_eV": 0.06, "near_atoms_angstrom": {"N264": [-0.02, -0.2, 0.41], "Zn45": [1.6, -0.61, -0.6], "Ga2": [-0.68, 1.48, 0.93], "In18": [-1.47, -1.44, -0.46], "Zn65": [0.16, -0.86, 2.32], "O215": [0.31, 1.33, 2.57], "O257": [-0.05, -2.75, -1.23], "O242": [1.88, -0.16, -2.48], "O126": [-2.64, 1.34, 1.03], "Zn23": [2.24, 1.18, 1.94], "O263": [-2.55, -0.27, -1.92], "O189": [3.16, 0.58, 0.36], "O121": [-0.83, 3.28, 0.66], "O222": [0.44, -2.83, 1.96], "O255": [-0.3, 1.22, -3.29], "O252": [-2.69, -1.85, 1.58], "O198": [3.1, -1.99, -0.82], "Zn30": [-3.74, 0.76, -0.54], "O197": [-2.92, -2.84], "Hf147": [1.73, 1.47, -3.71], "O105": [2.71, 3.49, -0.28], "Zn27": [-2.89, 3.37, 0.66], "Zn38": [4.41, -0.94, 0.26], "Zn44": [-2.99, 2.0, 3.01], "Hf179": [3.06, -1.56, -3.23], "In17": [4.22, 2.08, -0.64], "O202": [3.61, 1.97, -2.66], "O107": [3.08, 2.75, 2.75], "O103": [-2.84, 3.89, 2.61], "O231": [-4.9, 1.79, -1.81], "O203": [-4.75, 3.11], "O90": [-3.61, 4.62, -0.58], "O134": [-5.37, 2.88, 0.71], "In12": [5.2, 3.02, 2.77], "O130": [4.54, 4.91, 2.02], "O246": [-4.86, 3.65, 4.71]}}, "higher_forms_without_the_electronic_search": {"HSE06": [{"eV_higher": 0.05, "net_spin_moment_mu_B": 0, "new_bonds_angstrom": {"Ga2–N264": 1.9, "In17–O134": 2.14, "In17–O231": 2.21, "In18–N264": 2.13, "Zn27–O126": 2.12, "Zn30–O263": 2.09, "Zn45–N264": 1.99, "Zn52–O126": 2.29, "Zn61–O134": 2.1, "Zn65–N264": 2.05, "O94–Hf153": 2.52, "O133–Hf144": 2.25, "Hf158–O200": 2.76, "Hf179–O198": 2.65}, "broken_bonds_angstrom": {"In17–O242": 3.54, "In18–O126": 3.15, "Zn25–O87": 2.62, "Zn30–O134": 2.81, "Zn65–O221": 2.64, "O69–Hf147": 2.96, "O70–Hf153": 2.9, "O119–Hf171": 3.07, "Hf144–O200": 3.27}}], "r²SCAN": [{"eV_higher": 0.14, "net_spin_moment_mu_B": 0, "new_bonds_angstrom": {"Ga2–N264": 1.9, "In17–O134": 2.16, "In17–O231": 2.21, "In18–N264": 2.15, "Zn27–O126": 2.14, "Zn30–O263": 2.1, "Zn45–N264": 1.98, "Zn52–O126": 2.25, "Zn61–O134": 2.11, "Zn65–N264": 2.06, "O94–Hf153": 2.53, "O133–Hf144": 2.26, "Hf158–O200": 2.79, "Hf179–O198": 2.63}, "broken_bonds_angstrom": {"Ga3–O67": 2.91, "In17–O242": 3.53, "In18–O126": 3.13, "Zn30–O134": 2.77, "Zn65–O221": 2.56, "O69–Hf147": 2.93, "O70–Hf153": 2.88, "O119–Hf171": 3.05, "Hf144–O200": 3.24}}, {"eV_higher": 0.24, "net_spin_moment_mu_B": 0, "new_bonds_angstrom": {"Ga2–N264": 1.9, "In17–O134": 2.15, "In17–O231": 2.22, "In18–N264": 2.15, "Zn27–O126": 2.14, "Zn30–O263": 2.1, "Zn45–N264": 1.98, "Zn52–O126": 2.26, "Zn61–O134": 2.13, "Zn65–N264": 2.06, "Hf179–O198": 2.78}, "broken_bonds_angstrom": {"Ga3–O67": 2.92, "In17–O242": 3.59, "In18–O126": 3.15, "Zn30–O134": 2.76, "Zn65–O221": 2.56}}, {"eV_higher": 0.41, "net_spin_moment_mu_B": 0, "new_bonds_angstrom": {"Ga2–N264": 1.89, "In17–N264": 2.15, "Zn23–N264": 1.97, "Zn45–N264": 1.96}}, {"eV_higher": 0.45, "net_spin_moment_mu_B": 0, "new_bonds_angstrom": {"Ga2–N264": 1.93, "In17–O231": 2.22, "In18–N264": 2.39, "Zn23–N264": 2.15, "Zn45–N264": 1.94, "Zn52–O126": 2.17, "Zn65–N264": 2.09, "O94–Hf153": 2.39, "O133–Hf144": 2.34, "Hf158–O200": 2.82, "Hf171–O202": 2.28, "Hf179–O198": 2.51}, "broken_bonds_angstrom": {"O70–Hf153": 2.89, "O119–Hf171": 3.31, "Hf144–O200": 3.25}}, {"eV_higher": 0.55, "net_spin_moment_mu_B": 0, "new_bonds_angstrom": {"Ga2–N264": 1.93, "In17–O134": 2.14, "In17–O231": 2.2, "Zn23–N264": 2.07, "Zn27–O126": 2.04, "Zn30–O263": 2.12, "Zn44–O215": 2.08, "Zn45–N264": 2.02, "Zn61–O134": 2.03, "Zn65–N264": 2.02, "O94–Hf153": 2.53, "O133–Hf144": 2.28, "Hf158–O200": 2.81, "Hf179–O198": 2.57}, "broken_bonds_angstrom": {"Ga3–O67": 2.91, "In17–O242": 3.49, "In18–O126": 3.0, "Zn23–O215": 3.37, "Zn27–O134": 2.34, "Zn30–O134": 2.82, "Zn44–O246": 3.01, "Zn65–O215": 2.39, "Zn65–O221": 2.5, "O69–Hf147": 2.93, "O70–Hf153": 2.85, "O119–Hf171": 3.08, "Hf144–O200": 3.24}}, {"eV_higher": 0.59, "net_spin_moment_mu_B": 0, "new_bonds_angstrom": {"Ga2–N264": 1.91, "In12–O93": 2.28, "In17–O134": 2.16, "In17–O231": 2.35, "In18–N264": 2.16, "Zn23–O198": 1.95, "Zn23–N264": 1.97, "Zn27–O126": 2.08, "Zn45–O255": 1.85, "Zn45–N264": 1.87, "Zn52–O126": 2.2, "Zn60–O74": 2.12, "Zn61–O134": 2.07, "O94–Hf153": 2.68, "O133–Hf144": 2.39, "Hf171–O202": 2.68, "Hf179–O198": 2.35}, "broken_bonds_angstrom": {"Ga3–O67": 3.14, "In12–O130": 3.64, "In17–O242": 2.95, "In18–O126": 3.27, "Zn23–O107": 4.53, "Zn23–O215": 4.02, "Zn23–O221": 3.47, "Zn25–O87": 2.83, "Zn27–O134": 2.95, "Zn45–O198": 4.03, "Zn45–O257": 3.45, "Zn60–O223": 2.66, "Zn61–O193": 3.3, "O119–Hf171": 3.04, "Hf144–O200": 3.05}}]}}], "agreement_of_the_functionals": {"formation_energies_of_one_sign": "5 of 7"}, "run_times": ["r²SCAN relaxation in our DFT code (263 atoms): 108 s on 16 vCPUs (AMD EPYC).", "search of the defect's forms with the learned potential PET-MAD, 2 runs (263 atoms): 221 to 335 s each on 16 vCPUs (AMD EPYC).", "r²SCAN single point with a search for lower states in our DFT code (263 atoms): 173 s on 32 vCPUs (AMD EPYC).", "r²SCAN rough single points on the proposed forms in our DFT code, 2 runs (263 atoms): 212 to 288 s each on 16 vCPUs (Intel Xeon 6975P-C).", "r²SCAN relaxation in our DFT code, 46 runs (263 atoms): 16 to 78 s each on one H100.", "relaxations with a learned potential, and not DFT, 7 runs (263 atoms): 4 to 11 s each on one shared H100.", "r²SCAN single point with a search for lower states in our DFT code, 13 runs (263 atoms): 18 to 49 s each on one H100.", "HSE06 relaxation in our DFT code, 2 runs (263 to 526 atoms): 42 to 44 s each on one H200.", "HSE06 single point with a search for lower states in our DFT code (263 atoms): 1,211 s on 32 vCPUs (AMD EPYC).", "HSE06 relaxation in our DFT code, 19 runs (263 to 526 atoms): 25 to 253 s each on one H100.", "HSE06 single point with a search for lower states in our DFT code, 16 runs (263 atoms): 61 to 311 s each on one H100.", "HISS single point with a search for lower states in our DFT code, 7 runs (263 atoms): 77 to 100 s each on one H100.", "HISS single point with a search for lower states in our DFT code (263 atoms): 1,617 s on 32 vCPUs (AMD EPYC).", "TASK single point with a search for lower states in our DFT code, 7 runs (263 atoms): 19 to 31 s each on one H100.", "TASK single point with a search for lower states in our DFT code (263 atoms): 174 s on 32 vCPUs (AMD EPYC)."]}